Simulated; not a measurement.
{"formula": "Cu4TiTe4", "space_group": "I-42m", "property": "electronic permittivity and Born charges", "method": {"name": "HSE06 perturbation theory, with the ions held, on the structure from r²SCAN", "program": "dft", "known_error": "In our tests of HSE06 on 19 crystals without moments, the electronic permittivity was typically 2% from the measured one, and at worst 35% too low."}, "notes": ["The indices and the reflectance, at normal incidence, hold well below the gap and above the vibrations, and the polarisability is by Clausius and Mossotti's relation. A single permittivity is a mean over directions, and the single index and the reflectance follow from the mean electronic permittivity. The principal indices are listed lowest first, and the birefringence is their spread.", "Tensors have x along a and y in the plane of a and b, and a Born tensor is that of the atom at its site's listed position, with a row for each direction of the field. An element's sites are numbered in the structure's order.", "The structure's stability wasn't tested in HSE06.", "The values leave out spin–orbit coupling.", "The remaining notes are on the crystal's structure and ground state.", "r²SCAN puts Cu's and Ag's filled d levels too high, so such a compound's gap is typically 0.6 to 1.1 eV too narrow, and can close."], "caution": "Some of these results are doubtful; see the notes after them.", "structure": {"cell": {"a": 5.959, "c": 12.052}, "sites": [["Cu", "4c", 0, 0.5, 0], ["Cu", "4e", 0, 0, 0.2367], ["Ti", "2a", 0, 0, 0], ["Te", "8i", 0.2426, 0.2426, 0.3745]], "relaxed_in": "r²SCAN", "starting_structure": "a calculated one, made by putting other elements into a structure from the Materials Project or the Crystallography Open Database and relaxing it with the learned potential PET-OMat"}, "values": {"electronic_permittivity": 9.92, "refractive_index": 3.15, "principal_refractive_indices": [3.141, 3.141, 3.167], "birefringence": 0.026, "reflectance_below_the_gap": 0.268, "electronic_polarisability_Å3_per_formula_unit": 38.2, "electronic_permittivity_tensor": [[9.86, 0, 0], [0, 9.86, 0], [0, 0, 10.0]], "born_charges_e": [{"site": "Cu1", "mean": 0.41, "tensor": [[0.41, 0, 0], [0, 0.48, 0], [0, 0, 0.33]]}, {"site": "Cu2", "mean": 0.85, "tensor": [[0.86, 0.31, 0], [0.31, 0.86, 0], [0, 0, 0.83]]}, {"site": "Ti", "mean": 2.02, "tensor": [[1.95, 0, 0], [0, 1.95, 0], [0, 0, 2.17]]}, {"site": "Te", "mean": -1.13, "tensor": [[-1.14, -0.8, -0.78], [-0.8, -1.14, -0.78], [-0.68, -0.68, -1.12]]}]}, "ground_state": {"method": "r²SCAN", "program": "dft", "energy_above_hull_meV_per_atom": 0, "magnetic_order": "none"}, "notes_on_the_results": {"notes": ["Where the gap without exact exchange is narrow or closed, as it is here, HSE06's electronic permittivity can be far off."]}, "run_times": {"this_property": ["HSE06 single point (9 atoms, 36 k-points): 25 s on 16 vCPUs (AMD EPYC).", "HSE06 DFPT permittivity and Born charges with their ground state (9 atoms, 36 k-points, further k-points of its own for the field's response): 1.8 min on 16 vCPUs (AMD EPYC).", "Together these used 36 vCPU-minutes."]}}